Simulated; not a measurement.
{"formula": "Tm2(C2O4)3·6H2O", "space_group": "P-1", "property": "band gap under pressure", "method": {"name": "r²SCAN+rVV10, from cells of slightly less and more volume with the shape and atoms relaxed, at 0 K", "program": "our DFT code", "known_error": "In our tests of r²SCAN on nine mostly stiff crystals without moments, the gap's dE/d ln V was on average 1.0 eV from the measured one and its dE/dP 7 meV per GPa, though a soft crystal's error per GPa can be many times that; none of those tests used our PAW files with 4f in the core."}, "notes": ["Its molecules, chains or layers are only weakly bound to one another, so the modulus, and any slope per GPa, is rough.", "With 4f held in the core, the band edges are those of the other electrons, and the real crystal may have a 4f level between them.", "The remaining notes are on the crystal's structure and ground state.", "Tm is calculated as trivalent, with its 4f electrons held in the core, so their moment and levels are left out. Its PAW file is pslibrary's, regenerated with an added f projector that was set by agreement with VASP.", "Tm's empty 4f level may really lie below the conduction band, and narrow the gap.", "The gap in r²SCAN+rVV10 is usually too narrow, unless a real 4f level lies inside it."], "caution": "Some of these results are doubtful; see the notes after them.", "structure": {"cell": {"a": 6.208, "b": 6.508, "c": 9.219, "alpha": 76.99, "beta": 81.65, "gamma": 80.36}, "sites": [["Tm", "2i", 0.1961, 0.2051, 0.1967], ["H", "2i", 0.1395, 0.5468, 0.6358], ["H", "2i", 0.1483, 0.4393, 0.806], ["H", "2i", 0.2975, 0.5883, 0.3735], ["H", "2i", 0.422, 0.6952, 0.4616], ["H", "2i", 0.3379, -0.0058, 0.7323], ["H", "2i", 0.4351, 0.1207, 0.8309], ["C", "2i", 0.0842, 0.8991, 0.0193], ["C", "2i", 0.0901, 0.036, 0.5338], ["C", "2i", 0.4785, 0.4656, 0.9293], ["O", "2i", 0.0484, 0.5134, 0.7327], ["O", "2i", 0.0707, 0.744, 0.9631], ["O", "2i", 0.0948, 0.9705, 0.6726], ["O", "2i", 0.2179, 0.1502, 0.4476], ["O", "2i", 0.2216, 0.9082, 0.1031], ["O", "2i", 0.2842, 0.6432, 0.4645], ["O", "2i", 0.3511, 0.3271, 0.95], ["O", "2i", 0.4294, 0.4484, 0.1937], ["O", "2i", 0.4726, 0.0123, 0.7702]], "relaxed_in": "r²SCAN+rVV10", "starting_structure": "a measured one from the Crystallography Open Database"}, "values": {"gap_slope_with_pressure_meV_per_GPa": -45.4, "gap_slope_with_log_volume_eV": 1.5, "least_direct_gap_slope_with_log_volume_eV": 0.96, "hydrostatic_bulk_modulus_GPa": 33.1}, "ground_state": {"method": "r²SCAN+rVV10", "program": "our DFT code", "energy_above_hull_meV_per_atom": 21, "band_gap_eV": 3.87, "magnetic_order_without_4f_moments": "none"}, "notes_on_the_results": {"notes": ["With 2% less and more volume (steps of 0.02 in ln V), and the shape and atoms relaxed, the pressure changes by +0.70 and −0.62 GPa, which is a bulk modulus of 33.1 GPa. Each 1% of volume changes a by 0.21%, b by 0.47% and c by 0.30%, and the angles too.", "The r²SCAN+rVV10 gap changes by −30 meV when squeezed and by +31 meV when stretched, so dE/d ln V is 1.50 eV and dE/dP is −45.4 meV per GPa.", "The least direct gap changes by −19 meV when squeezed and by +19 meV when stretched, so its dE/d ln V is 0.96 eV and its dE/dP is −29.1 meV per GPa.", "A slope of under 1 eV in the volume is within the method's error, so even its sign is unsure.", "The remaining notes are on the crystal's structure and ground state.", "Its volume ends 7% smaller than in the measured structure from which it began. The calculation leaves out thermal and zero-point expansion."]}, "run_times": {"this_property": ["Our DFT code, r²SCAN+rVV10 relaxation in a fixed cell, 9 runs (38 atoms, 120 k-points): from 25 s (1 step) to 71 s (8 steps) on 16 vCPUs (AMD EPYC), summing to 7.5 min.", "Our DFT code, r²SCAN+rVV10 single point with band energies, 3 runs (38 atoms, 32 k-points, bands at 38 k-points): 10 to 11 s each on 16 vCPUs (AMD EPYC), summing to 32 s.", "Together these used 2.1 vCPU-hours."]}}